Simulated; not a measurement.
{"formula": "TaTe2", "space_group": "R3m", "property": "one free layer's structure and bands, and the energy to peel it off the crystal", "method": {"name": "r²SCAN+rVV10, with HSE06 for the gap that is marked so", "program": "dft", "known_error": "Layers with moments or a Hubbard U are all but untested against measurement, and in our tests of r²SCAN+rVV10 on others its exfoliation energies lay within the wide scatter of measurements for three crystals and 35% under the one measurement for a fourth, the gaps of 11 monolayers were on average a fifth narrower than tunnelling spectra give on a substrate (which itself narrows them), and the ionisation energies of three dichalcogenides were within 0.15 eV of the usual values on a substrate, so that with the narrow gaps their affinities came out 0.4 to 0.6 eV too large, while wide-gap BN's ionisation energy was 1.5 eV too small. Those tests were all without HSE06."}, "notes": ["The gap is called direct or indirect in the zone of the layer's magnetic cell.", "The layer's other figures leave out spin–orbit coupling.", "The free layer keeps the order of spins that it has within the crystal, and no other was tried.", "The crystal's spins or orbitals distort it. The bulk structure given here averages that out, but the layer keeps it, and its strain and contacts are counted from the distorted crystal.", "The shortest contact between the crystal's layers is Te–Te.", "The layer was relaxed with about 14 Å of vacuum between its images, keeping its symmetry, and wasn't tested for distortions or unstable vibrations. Its cell is converged to about 0.3% by its stress, with any steps made between relaxations in fixed cells.", "The space group and the ground state are the bulk crystal's, as are the sizes of the errors in the later notes, though their warnings about the method hold for the layer too.", "The remaining notes are on the crystal's structure and ground state.", "r²SCAN+rVV10 can choose the wrong magnetic order, or give one to a crystal that really has none."], "caution": "Some of these results are doubtful; see the notes after them.", "structure": {"free_layer": {"layer_group_in_its_standard_setting": "pm2m", "cell": {"a": 3.697, "b": 12.742, "gamma": 90.0}, "columns": ["element", "x", "y", "height_Å", "moment_within_its_sphere_μB"], "atoms": [["Ta", 0.0, 0.042, 0.0, 0.18], ["Ta", 0.0, 0.542, 0.0, -0.18], ["Ta", 0.5, 0.2902, 0.0, 0.51], ["Ta", 0.5, 0.7902, 0.0, -0.51], ["Te", 0.0, 0.2079, -1.83, -0.02], ["Te", 0.0, 0.7079, -1.83, 0.02], ["Te", 0.5, 0.458, -1.81, 0.0], ["Te", 0.5, 0.958, -1.81, 0.0], ["Te", 0.5, 0.458, 1.81, 0.0], ["Te", 0.5, 0.958, 1.81, 0.0], ["Te", 0.0, 0.2079, 1.83, -0.02], ["Te", 0.0, 0.7079, 1.83, 0.02]], "relaxed_in": "r²SCAN+rVV10"}, "bulk_crystal": {"cell": {"a": 3.687, "c": 21.076}, "sites": [["Ta", "3a", 0, 0, 0], ["Te", "3a", 0, 0, 0.2473], ["Te", "3a", 0, 0, 0.4197]], "relaxed_in": "r²SCAN+rVV10", "starting_structure": "a calculated one from the Alexandria database"}}, "values": {"exfoliation_energy_meV_per_Å2": 23.0, "exfoliation_energy_meV_per_atom": 90, "layer_band_gap_eV": 0.28, "layer_gap_is_direct": false, "layer_least_direct_gap_eV": 0.42, "layer_valence_top_at": "S", "layer_conduction_bottom_at": "Γ", "layer_band_gap_hse06_eV": 0.57, "layer_ionisation_energy_eV": 5.25, "layer_electron_affinity_eV": 4.97, "layer_magnetic_order": "antiferromagnetic", "layer_thickness_between_outermost_nuclei_Å": 3.66, "layer_strain_when_freed_percent": 0.0, "layer_spacing_in_the_crystal_Å": 7.03, "shortest_contact_between_layers_Å": 3.99}, "ground_state": {"method": "r²SCAN+rVV10", "program": "dft", "energy_above_hull_meV_per_atom": 21, "magnetic_order": "antiferromagnetic"}, "notes_on_the_results": {"notes": ["Where the edges lie is less sure than the gap, since other valleys may come close.", "In HSE06, by the DFT code, at the same positions and without spin–orbit coupling, the layer's gap is 0.57 eV. The crystal's gap in HSE06 is 0.32 eV.", "In the DFT code's r²SCAN+rVV10, the layer's gap is 0.13 eV with spin–orbit coupling and 0.28 eV without. The gaps alone don't show whether it has inverted the bands. The run with the coupling was started with the spins along the layer's normal.", "The cell given is the layer's magnetic one, with 2 times the area of its chemical cell.", "The remaining notes are on the crystal's structure and ground state.", "The crystal lies 21 meV per atom above another structure of this formula, one from the Materials Project in space group C2/m.", "In its magnetic order, a distortion strains the crystal by up to 0.3% and shifts atoms by up to 0.01 Å, which is averaged out in the structure that is given.", "Calculated moments can open a gap as narrow as this crystal's in one that is really a metal, as r²SCAN's do in TaSe₂, though a real gap may also be wider.", "The moments vanish in a run with spin–orbit coupling, so the magnetic order that is given may exist only without it."]}, "run_times": {"this_property": ["r²SCAN+rVV10 single point, 5 runs (12 atoms, spin-polarised): from 13 s (27 k-points, cell with vacuum) to 7.3 min (750 k-points) on 16 vCPUs (AMD EPYC), summing to 11 min.", "r²SCAN+rVV10 relaxation in a fixed cell, 3 runs (12 atoms, 75 k-points, spin-polarised, cell with vacuum, 4 steps): 41 to 48 s each on 16 vCPUs (AMD EPYC), summing to 2.2 min.", "r²SCAN+rVV10 single point with band energies, 7 runs (12 atoms, spin-polarised, cell with vacuum): from 20 s (27 k-points, bands at 10 k-points) to 60 s (27 k-points, bands at 58 k-points) on 16 vCPUs (AMD EPYC), summing to 4.1 min.", "HSE06 single point with band energies, 3 runs (12 atoms, 10 k-points, spin-polarised, cell with vacuum): from 98 s (bands at 5 k-points) to 3.4 min (bands at 12 k-points) on 32 vCPUs (AMD EPYC), summing to 8.4 min.", "HSE06 single point with band energies, 3 runs (12 atoms, 24 k-points, spin-polarised): from 1.8 min (bands at 9 k-points) to 3.2 min (bands at 15 k-points) on 16 vCPUs (AMD EPYC), summing to 7.3 min.", "PBEsol+U single point, 2 runs (12 atoms, spin-polarised): 8 s (10 k-points) and 15 s (4 k-points, cell with vacuum) on 4 vCPUs (AMD EPYC).", "HSE06 single point (12 atoms, 10 k-points, spin-polarised, cell with vacuum): 5.5 min on 32 vCPUs (AMD EPYC).", "HSE06 single point (12 atoms, 24 k-points, spin-polarised): 3.4 min on 16 vCPUs (AMD EPYC).", "r²SCAN+rVV10+SOC single point with band energies, 2 runs (12 atoms, 20 k-points, cell with vacuum): 5.9 min (bands at 16 k-points) and 15 min (with a search for the band edges over many further k-points) on 16 vCPUs (AMD EPYC).", "Together these used 21 vCPU-hours."]}}